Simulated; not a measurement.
{"formula": "AgGa2O2(PO4)", "space_group": "C2/c", "property": "Bader charges", "method": {"name": "r²SCAN, with Bader's analysis of the density", "program": "our DFT code", "known_error": "In our tests on over 100 crystals, our DFT code's and VASP's mean charges of an element differed by 0.01 e in the median, and by about 0.3 e at most, in perchlorates, where our DFT code's match a calculation with all the electrons."}, "notes": ["Sites are numbered by element in the order of the structure's list, and are given only where an element's atoms differ by 0.05 e or more.", "A Bader charge is not an oxidation state: in a salt it's usually smaller, and in an alloy it also counts how the atoms share the space.", "Our own script averages the atoms' charges, and gives any maximum of the density on a bond between two like atoms of a non-metal or metalloid to those atoms.", "The remaining notes are on the crystal's structure and ground state.", "r²SCAN puts Cu's and Ag's filled d levels too high, so such a compound's gap is typically 0.8 to 1.5 eV too narrow, and can close."], "structure": {"cell": {"a": 8.742, "b": 11.152, "c": 5.715, "beta": 114.52}, "sites": [["Ag", "4e", 0, 0.099, 0.25], ["Ga", "8f", 0.1313, 0.4197, 0.153], ["P", "4e", 0, 0.8052, 0.25], ["O", "8f", 0.0889, 0.2676, 0.9956], ["O", "8f", 0.1264, 0.1104, 0.7052], ["O", "8f", 0.1266, 0.4418, 0.4725]], "relaxed_in": "r²SCAN", "starting_structure": "a calculated one from the Alexandria database"}, "values": {"mean_charges_e": {"Ag": 0.73, "Ga": 2.03, "P": 3.89, "O": -1.45}, "charges_of_unlike_sites_e": {"O1": -1.52, "O2": -1.5, "O3": -1.32}, "mean_basin_volumes_Å3": {"Ag": 20.1, "Ga": 8.0, "P": 2.8, "O": 14.6}}, "ground_state": {"method": "r²SCAN", "program": "our DFT code", "energy_above_hull_meV_per_atom": 75, "magnetic_order": "none"}, "run_times": {"this_property": ["Our DFT code, r²SCAN single point with Bader charges (20 atoms, 175 k-points): 16 s on 16 vCPUs (AMD EPYC)."]}}